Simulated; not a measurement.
{"formula": "AlN", "space_group": "F-43m", "property": "the optical frequencies, with the atoms that move in each", "method": {"name": "lattice dynamics at Γ, starting from the crystal as relaxed in RPBE", "program": "our DFT code", "run_in": "RPBE", "as_run": ["Our DFT code calculated the vibrations at Γ by perturbation theory in RPBE, for the relaxed crystal."], "in_general": "The harmonic frequencies at the zone centre of the primitive cell are calculated in the ground state's own method and magnetic order, for a metal or an insulator. They leave out the longitudinal shift, anharmonicity and the rest of the zone, so they can't show that a crystal is stable. Against 15 or more crystals' measurements, r²SCAN's and HSE06's highest frequency was typically 2 or 3% off, more if soft. Our DFT code gives the force constants, or VASP the forces on displaced atoms, from which our own scripts take them. The scripts impose the crystal's symmetry and the acoustic sum rule, and find the modes."}, "notes": ["Our DFT code calculated the vibrations at Γ by perturbation theory in RPBE, for the relaxed crystal."], "values": {"lowest_optical_vibration_at_Γ_in_cm⁻¹": 623, "highest_vibration_at_Γ_without_the_longitudinal_shift_in_cm⁻¹": 623}, "structure": {"cell": {"a": 4.43}, "sites": [["Al", "4a", 0, 0, 0], ["N", "4c", 0.25, 0.25, 0.25]], "relaxed_in": "RPBE", "starting_structure": "a calculated one from the Materials Cloud three-dimensional crystals database, as copied in the data set Massive Atomic Diversity"}, "notes_on_the_results": {"notes": ["Optical vibrations at Γ in cm⁻¹: 623 (×3). Its kinetic energy is 66% N and 34% Al. In a polar crystal these are the transverse frequencies.", "Each element's frequency in cm⁻¹, if one of its atoms moved in every primitive cell, all in step, with the other atoms held, as a root mean square over sites and directions: Al 364 and N 505. That leaves out the forces between an atom and its own copies, the nearest 3.1 Å away, so an atom that moved alone could be far faster. The root mean square of all the frequencies at Γ, with the three acoustic ones as zero, is 440 cm⁻¹."]}, "run_times": {"this_calculation": ["Our DFT code, RPBE DFPT Γ-point phonons with their ground state (2 atoms, 432 k-points): 2 s on 4 vCPUs (Intel Xeon)."]}}